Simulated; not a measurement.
{"title": "The residual resistivity of NiAl (CsCl type) with F on sites of Ni, 2.8 for each 100 of all its sites, which is 6% of its Ni sites", "composition, at.%": {"Ni": 47.2, "Al": 50.0, "F": 2.8}, "the perfect crystal": "NiAl (CsCl type), Pm-3m (221)", "series": ["The residual resistivity of NiAl (CsCl type) with F on sites of Ni", "The residual resistivity of NiAl (CsCl type) with defects, about 3 for each 100 of all the crystal's sites", "The residual resistivity of aluminides with F on sites of the other element, about 3 for each 100 of all the crystal's sites"], "method": "The Kubo–Greenwood formula, summed by our own script on the levels and velocities of plane-wave PAW DFT in VASP 6.6.1, in r²SCAN, PBEsol and LDA, all on structures that PBEsol relaxed at 520 eV on 2×2×2 k-points. Each method has one self-consistent run on each cell, on 8 other inequivalent k-points, at 400 eV, with a Gaussian smearing of 0.1 eV and the PBE PAW datasets F, Al and Ni. These cells have no spin, since PBEsol, begun with parallel moments, had kept none over 0.15 μB by the end of its relaxation, though its iterations can lose weak ones. A periodic cell conducts perfectly by itself, so each one's conductivity, as a mean over directions, was summed with an added scattering rate η of 0.1 to 0.5 eV (a Lorentzian's half width), and fitted to 1/(ρ + aη) + cη. The result is the cells' mean ρ, and the extrapolation is our own. The atoms are at rest, so it leaves out phonons, as well as grain boundaries, surfaces, spin–orbit coupling and localisation beyond the cell.", "structures found by": "Three supercells of different shapes each had 106 Ni and 106 Al sites. In each, 6 random Ni atoms were replaced by F. Each cell was shaken and relaxed on the learned potential PET-MAD, and PBEsol then relaxed its atoms and its cell. The disorder is frozen in, and wasn't annealed. We didn't calculate whether the crystal would hold so much, or would hold it in this form, so a real film may instead have other defects, clusters or a second phase.", "our tests": "We compared about 680 of our results with about 3 defects for each 100 sites, in PBEsol, with the dilute limit by another method and program, which they needn't match exactly. In hosts with ample carriers, about 530 defects with no spin gave a median of 0.99 times that limit, with four fifths between 0.78 and 1.22 times, and all between 0.3 and 2.5. Another 70 weak scatterers, whose limit is under 5 µΩ·cm, gave 0.8 to 2.3 times, and 34 that were run with spin 0.2 to 1.9. In semimetals and other hosts with few carriers, 46 gave 0.1 to 3.3 times. That leaves out the cases that we call unresolved and ten whose guests lay in another place, and no larger amount was compared. The functionals share these errors, so their spread is no bound on them.", "lab check": "This method narrowly passed its lab check on crystals. r²SCAN (or PBEsol, for three with moments) was off by a factor of 1.32 on average, where our limit for passing is 1.35, against the measured residual resistivities of 21 crystals with 2 to 26% of vacancies or solutes. It gave 0.6 to 1.3 times the measured value, but 3.5 times for one nitride whose perfect crystal is unstable. It put in the right order all ten pairs that differ only in amount, and whose measured values differ by over 20%. None had interstitials or exchanged atoms, and none was of NiAl, TiN, Ru, Mo, Rh or Ir.", "doubts": ["Some of these results are doubtful; see the notes after them."], "results": {"r²SCAN": {"the residual resistivity, in µΩ·cm": 30.8, "the same from each cell alone, µΩ·cm": [28.5, 28.2, 35.6], "the same from η of 0.2 to 0.6 eV, µΩ·cm": 32.0, "the same for the perfect crystal, which should give zero, µΩ·cm": 0.3, "states at the Fermi level, per eV and atom": 0.37, "the perfect crystal's states there": 0.38}, "PBEsol": {"the residual resistivity, in µΩ·cm": 29.2, "the same from each cell alone, µΩ·cm": [27.5, 26.9, 33.1], "the same from η of 0.2 to 0.6 eV, µΩ·cm": 30.4, "the same for the perfect crystal, which should give zero, µΩ·cm": 0.3, "states at the Fermi level, per eV and atom": 0.38, "the perfect crystal's states there": 0.39}, "LDA": {"the residual resistivity, in µΩ·cm": 28.7, "the same from each cell alone, µΩ·cm": [27.3, 26.4, 32.5], "the same from η of 0.2 to 0.6 eV, µΩ·cm": 29.9, "the same for the perfect crystal, which should give zero, µΩ·cm": 0.3, "states at the Fermi level, per eV and atom": 0.38, "the perfect crystal's states there": 0.39}}, "the methods' range, as % of their mean": 7, "the resistivity over the number of defects for each 100 of all the sites, µΩ·cm": {"r²SCAN": 11, "PBEsol": 10, "LDA": 10}, "each element's rough share of the states at the Fermi level within the atoms' spheres, in r²SCAN, %": {"Ni": 90, "Al": 9, "F": 1}, "the relaxed cells, in PBEsol": {"density, g/cm³": 5.85, "the perfect crystal's density, g/cm³": 6.09, "swelling over the perfect crystal with as many sites, % by volume (unsure by 0.5 points or more)": 1.2, "the largest principal strain of any cell against the perfect crystal, at equal volumes, % (unsure by up to 2 points)": 0.4, "rms move of the atoms from their sites, Å": 0.14, "shortest and typical distance from an atom of the first element to the nearest of the second, Å": {"F–F": [2.2, 4.97], "F–Ni": [2.41, 2.62], "F–Al": [1.87, 1.95], "Ni–Ni": [2.68, 2.81], "Ni–Al": [2.34, 2.45], "Al–Al": [2.71, 2.83]}}, "the first cell": {"vectors, Å": [[0.016, -11.466, 5.74], [2.864, -5.743, -11.493], [14.355, 2.856, 2.89]], "atoms, Å": [["F", 16.73, -6.18, -5.68], ["F", 5.71, -10.84, -6.57], ["F", 6.22, -11.5, 2.39], ["F", 5.74, -9.23, -5.06], ["F", 8.13, -6.17, -8.39], ["F", 14.33, -3.27, -3.28], ["Al", 4.21, -9.94, -7.3], ["Al", 4.29, -15.76, -4.34], ["Al", 4.35, -12.86, -4.37], ["Al", 4.3, -12.94, -1.46], ["Al", 4.25, -10.05, -4.28], ["Al", 4.31, -10.03, -1.47], ["Al", 4.3, -10.03, 1.43], ["Al", 4.36, -10.06, 4.27], ["Al", 4.32, -7.24, -7.15], ["Al", 4.33, -7.14, -4.28], ["Al", 4.3, -7.15, -1.41], ["Al", 4.33, -7.2, 1.39], ["Al", 4.34, -7.19, 4.32], ["Al", 4.29, -4.26, -7.16], ["Al", 4.3, -4.3, -4.29], ["Al", 4.31, -4.3, -1.4], ["Al", 4.31, -4.32, 1.41], ["Al", 7.26, -10.03, -7.22], ["Al", 4.3, -12.91, 1.44], ["Al", 4.33, -1.41, -1.45], ["Al", 4.34, -1.39, 1.47], ["Al", 7.19, -15.76, -4.3], ["Al", 7.15, -12.86, -4.36], ["Al", 7.18, -12.91, -1.43], ["Al", 7.25, -10.05, -4.27], ["Al", 7.2, -10.05, -1.43], ["Al", 7.19, -10.05, 1.45], ["Al", 7.2, -10.03, 4.33], ["Al", 7.13, -7.22, -7.1], ["Al", 7.21, -7.13, -4.27], ["Al", 7.23, -7.14, -1.38], ["Al", 7.21, -7.16, 1.45], ["Al", 7.21, -7.18, 4.32], ["Al", 10.05, -12.91, -4.32], ["Al", 7.17, -4.28, -7.17], ["Al", 7.19, -4.29, -4.27], ["Al", 7.2, -4.3, -1.39], ["Al", 7.21, -4.34, 1.43], ["Al", 7.23, -4.32, 4.31], ["Al", 7.2, -12.92, 1.45], ["Al", 7.19, -1.44, -1.4], ["Al", 7.2, -1.43, 1.45], ["Al", 10.06, -7.16, -7.18], ["Al", 10.01, -4.33, -10.01], ["Al", 10.06, -12.9, -1.42], ["Al", 10.07, -10.03, -4.29], ["Al", 10.04, -10.04, -1.44], ["Al", 10.07, -10.05, 1.44], ["Al", 10.1, -10.02, 4.36], ["Al", 10.08, -7.16, -4.26], ["Al", 10.07, -7.17, -1.43], ["Al", 10.06, -7.19, 1.46], ["Al", 10.06, -7.19, 4.32], ["Al", 12.92, -12.9, -4.3], ["Al", 10.03, -4.3, -7.18], ["Al", 10.05, -4.28, -4.27], ["Al", 10.06, -4.3, -1.4], ["Al", 10.07, -4.3, 1.47], ["Al", 10.06, -4.29, 4.32], ["Al", 10.04, -1.43, -4.31], ["Al", 10.07, -1.43, -1.36], ["Al", 10.07, -1.43, 1.46], ["Al", 12.92, -7.18, -7.16], ["Al", 10.05, 1.43, 1.45], ["Al", 12.91, -12.89, -1.46], ["Al", 12.92, -10.04, -4.32], ["Al", 12.93, -10.05, -1.42], ["Al", 12.92, -10.04, 1.44], ["Al", 12.94, -10.03, 4.34], ["Al", 12.9, -7.18, -4.3], ["Al", 12.91, -7.2, -1.4], ["Al", 12.92, -7.19, 1.44], ["Al", 12.93, -7.19, 4.32], ["Al", 12.95, -7.16, 7.2], ["Al", 12.88, -4.27, -7.2], ["Al", 12.88, -4.26, -4.26], ["Al", 12.91, -4.3, -1.38], ["Al", 12.92, -4.31, 1.48], ["Al", 12.93, -4.32, 4.31], ["Al", 15.79, -10.05, -4.32], ["Al", 12.91, -1.41, -4.3], ["Al", 12.95, -1.45, -1.42], ["Al", 12.91, -1.43, 1.46], ["Al", 12.94, -1.43, 4.32], ["Al", 12.92, 1.44, 1.44], ["Al", 15.78, -4.29, -7.19], ["Al", 15.81, -12.88, -1.47], ["Al", 15.8, -10.04, -1.44], ["Al", 15.81, -10.05, 1.45], ["Al", 1.45, -12.9, 1.44], ["Al", 15.74, -7.17, -4.31], ["Al", 15.78, -7.2, -1.37], ["Al", 1.45, -10.05, -1.46], ["Al", 1.45, -10.04, 1.41], ["Al", 1.45, -10.04, 4.32], ["Al", 15.75, -4.27, -4.26], ["Al", 15.78, -4.29, -1.37], ["Al", 1.43, -7.18, -1.44], ["Al", 1.43, -7.25, 1.36], ["Al", 4.32, -12.95, -7.18], ["Al", 15.78, -1.41, -4.29], ["Al", 1.43, -4.31, -4.31], ["Al", 1.46, -4.28, -1.43], ["Al", 1.48, -4.29, 1.41], ["Al", 1.45, -1.41, -1.43], ["Al", 4.26, -7.18, -10.04], ["Ni", 0.1, -5.91, 2.85], ["Ni", 0.0, -0.03, 0.01], ["Ni", 2.88, -14.31, -5.76], ["Ni", 2.89, -14.32, -2.92], ["Ni", 2.81, -11.39, -5.81], ["Ni", 2.88, -11.52, -2.88], ["Ni", 2.93, -11.46, 0.0], ["Ni", 2.85, -11.45, 2.86], ["Ni", 2.78, -8.57, -5.65], ["Ni", 2.92, -8.58, -2.89], ["Ni", 2.87, -8.62, -0.05], ["Ni", 2.91, -8.6, 2.89], ["Ni", 2.81, -5.69, -8.58], ["Ni", 2.97, -5.77, -5.75], ["Ni", 2.84, -5.71, -2.86], ["Ni", 2.87, -5.76, -0.03], ["Ni", 2.84, -5.86, 2.65], ["Ni", 2.83, -2.9, -5.73], ["Ni", 2.9, -2.85, -2.85], ["Ni", 2.87, -2.82, 0.03], ["Ni", 2.92, 0.03, 0.03], ["Ni", 5.76, -14.36, -5.77], ["Ni", 5.78, -14.36, -2.91], ["Ni", 5.74, -11.48, -2.87], ["Ni", 5.7, -11.49, -0.17], ["Ni", 5.8, -8.55, -8.67], ["Ni", 5.79, -8.48, -2.67], ["Ni", 5.78, -8.66, 0.05], ["Ni", 5.78, -8.52, 2.86], ["Ni", 5.75, -8.63, 5.75], ["Ni", 5.53, -5.71, -8.61], ["Ni", 5.77, -5.69, -5.76], ["Ni", 5.76, -5.74, -2.85], ["Ni", 5.77, -5.74, 0.01], ["Ni", 5.73, -5.78, 2.89], ["Ni", 5.73, -2.84, -5.68], ["Ni", 5.75, -2.96, -2.82], ["Ni", 5.74, -2.82, 0.04], ["Ni", 5.8, -3.03, 2.83], ["Ni", 5.75, 0.0, -0.01], ["Ni", 8.61, -14.29, -2.87], ["Ni", 8.67, -11.45, -5.75], ["Ni", 8.63, -11.52, -2.87], ["Ni", 8.59, -11.48, 0.04], ["Ni", 8.82, -11.47, 2.95], ["Ni", 8.69, -8.58, -5.77], ["Ni", 8.58, -8.6, -2.88], ["Ni", 8.65, -8.61, 0.01], ["Ni", 8.61, -8.67, 2.88], ["Ni", 8.62, -8.61, 5.78], ["Ni", 8.64, -5.72, -5.61], ["Ni", 8.65, -5.71, -2.84], ["Ni", 8.66, -5.74, 0.01], ["Ni", 8.66, -5.75, 2.89], ["Ni", 8.62, -2.9, -5.76], ["Ni", 8.6, -2.81, -2.84], ["Ni", 8.65, -2.88, 0.05], ["Ni", 8.59, -2.84, 2.88], ["Ni", 8.58, 0.02, 0.01], ["Ni", 11.46, -14.34, -2.88], ["Ni", 11.48, -11.49, -5.74], ["Ni", 11.49, -11.47, -2.87], ["Ni", 11.48, -11.46, -0.01], ["Ni", 11.54, -11.49, 2.9], ["Ni", 11.48, -8.6, -5.73], ["Ni", 11.5, -8.61, -2.85], ["Ni", 11.48, -8.62, 0.01], ["Ni", 11.49, -8.62, 2.88], ["Ni", 11.51, -8.59, 5.79], ["Ni", 11.52, -5.74, -8.61], ["Ni", 11.43, -5.72, -5.75], ["Ni", 11.55, -5.7, -2.84], ["Ni", 11.47, -5.76, 0.04], ["Ni", 11.5, -5.75, 2.9], ["Ni", 11.47, -5.74, 5.74], ["Ni", 11.52, -2.85, -5.7], ["Ni", 11.4, -2.84, -2.83], ["Ni", 11.52, -2.87, 0.02], ["Ni", 11.49, -2.88, 2.89], ["Ni", 11.5, 0.0, 0.03], ["Ni", 11.5, 0.0, 2.94], ["Ni", 14.36, -14.32, -2.9], ["Ni", 14.36, -11.45, -2.88], ["Ni", 14.36, -11.51, 0.01], ["Ni", 14.36, -11.44, 2.89], ["Ni", 14.39, -8.59, -5.75], ["Ni", 14.36, -8.64, -2.86], ["Ni", 14.36, -8.64, 0.03], ["Ni", 14.37, -8.64, 2.87], ["Ni", 14.4, -8.58, 5.75], ["Ni", 14.15, -5.63, -5.7], ["Ni", 14.37, -5.9, -2.83], ["Ni", 14.34, -5.72, -0.01], ["Ni", 14.34, -5.79, 2.86], ["Ni", 14.37, -5.78, 5.75], ["Ni", 14.38, -2.84, -5.91], ["Ni", 14.36, -2.87, 0.07], ["Ni", 14.37, -2.82, 2.9], ["Ni", 14.36, -0.02, 0.03], ["Ni", 14.35, 0.01, 2.82]]}, "notes_on_the_results": {"doubts": ["In the relaxation up to 6 of a cell's atoms on sites moved by over 0.6 Å, so many of its defects may have changed their form, and the name says only how they began."]}, "run_times": ["relaxations with the learned potential PET-MAD, and not DFT, 4 runs (212 atoms): 32 to 66 s each on 4 vCPUs (AMD EPYC).", "PBEsol test for moments, in VASP, 4 runs (212 atoms): 1,362 to 1,941 s each on 32 vCPUs (AMD EPYC, Intel Xeon).", "PBEsol relaxation, in VASP, 6 runs (212 atoms): 910 to 7,025 s each on 32 vCPUs (AMD EPYC, Intel Xeon).", "r²SCAN single point with optical matrix elements, in VASP, 6 runs (212 atoms): 2,587 to 4,909 s each on 32 vCPUs (AMD EPYC).", "PBEsol single point with optical matrix elements, in VASP, 6 runs (212 atoms): 1,290 to 2,369 s each on 32 vCPUs (AMD EPYC).", "LDA single point with optical matrix elements, in VASP, 6 runs (212 atoms): 933 to 2,426 s each on 32 vCPUs (AMD EPYC, Intel Xeon)."]}